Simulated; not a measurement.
{"formula": "Cs2TlVOF5", "space_group": "I4mm", "property": "refractive index and optical absorption", "method": {"name": "r²SCAN+U by independent particles, moved to HSE06's gap, without excitons, local fields, phonons or spin–orbit coupling", "program": "dft", "known_error": "We have no test on magnets, and in our tests on 54 other crystals with direct gaps over 1.2 eV, it missed the refractive index measured below the gap by 3% on average."}, "notes": ["In a magnet one shift for all transitions is crude, and those within an ion's own shell, which colour many such crystals, are missing. If p, d or f levels of Tl form a band edge, spin–orbit coupling mixes them, which can brighten a weak or forbidden transition, though not one that parity forbids, and can shrink the spread between polarisations.", "The onsets share the error of HSE06's gap. In our tests on seven magnetic oxides of Ti or V, HSE06's gap was 0.9 to 2.2 eV wider than the measured one.", "Coordinates of k are in the reciprocal axes of the conventional cell.", "The remaining notes are on the crystal's structure and ground state.", "In our tests on five chlorides and bromides, the gap in r²SCAN with a U was up to 1.5 eV too narrow. We have tested no fluoride, whose gap may be several eV too narrow.", "r²SCAN+U can choose the wrong magnetic order, or give one to a crystal that really has none.", "A U can give moments to a compound with one d electron that really has none, as it does the metal SrVO₃, and VO₂, whose ions really pair."], "caution": "The crystal's structure or ground state is in some doubt; see the notes after the results.", "structure": {"cell": {"a": 6.519, "c": 9.096}, "sites": [["Cs", "4b", 0, 0.5, 0], ["Tl", "2a", 0, 0, 0.2506], ["V", "2a", 0, 0, 0.7631], ["O", "2a", 0, 0, 0.9438], ["F", "2a", 0, 0, 0.5397], ["F", "8c", 0.2096, 0.2096, 0.7392]], "relaxed_in": "r²SCAN+U (U = 1 eV on V)", "starting_structure": "a calculated one from the Open Quantum Materials Database"}, "values": {"refractive_index_at_long_wavelengths": 1.67, "electronic_permittivity": 2.8, "refractive_index_at_589_nm": 1.7, "refractive_index_at_589_nm_by_polarisation": {"across c": 1.65, "along c": 1.79}, "birefringence_at_long_wavelengths": 0.126, "birefringence_at_589_nm": 0.137, "abbe_number": 45, "onset_of_direct_absorption_at_1_per_μm_eV": 5.62, "onset_above_band_gap_eV": 1.43, "onset_of_direct_absorption_at_10_per_μm_eV": 6.62, "direct_absorption_at_589_nm_per_μm": 0, "efficiency_of_an_ideal_solar_cell_0.5_μm_thick_by_direct_absorption_percent": 0.0}, "ground_state": {"method": "r²SCAN+U", "program": "dft", "energy_above_hull_meV_per_atom": 0, "magnetic_order": "ferromagnetic", "kind_of_order_is_decided_in_this_method": false}, "notes_on_the_results": {"notes": ["Every transition is moved up by 1.83 eV, which makes the least direct gap 4.18 eV, as in HSE06. That is also its band gap.", "The transition across r²SCAN+U's least direct gap, at a point near k = (0.5, 0.5, 0.4), is forbidden or nearly so: its Kane energy 2|p|²/m is under 0.01 eV. The first transition at that point whose mean Kane energy is 1 eV or more lies 2.50 eV higher.", "Direct absorption that is under 1 per μm, but can still matter in a thick piece, begins at the least direct gap of 4.18 eV.", "Some polarisation reaches 1 per μm at 5.60 eV, and at 6.58 eV all of them do, a spread of 0.97 eV. By axis, it is first reached at 5.60 eV across c and 6.58 eV along c. In between, the strongest absorption falls back to 1.4 per μm, at 6.33 eV.", "Up to 11 eV, the mean ε₂, smoothed by 0.1 eV, has 6 peaks, of which the lowest in energy and the most prominent are 2.3 at 6.7 eV, 5.1 at 7.5 eV, 3.5 at 8.1 eV and 2.2 at 9.3 eV.", "The remaining notes are on the crystal's structure and ground state.", "The magnetic order is undecided, since the lowest states are too close to rank with confidence."]}, "run_times": {"this_property": ["HSE06 single point with band energies (10 atoms, 75 k-points, bands at 5 k-points, spin-polarised): 20 s on 16 vCPUs (AMD EPYC).", "r²SCAN+U single point with independent-particle optics (10 atoms, 6×6×6 k-mesh, 86 bands, k·p interpolation between the k-points, spin-polarised): 1.9 min on 4 vCPUs (Intel Xeon).", "r²SCAN+U single point with independent-particle optics (10 atoms, 6×6×6 k-mesh, 1 k-point for the optics, 22 empty bands, spin-polarised): 87 s on 4 vCPUs (Intel Xeon).", "Together these used 19 vCPU-minutes."]}}